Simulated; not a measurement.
{"formula": "Sc2FeCu", "space_group": "Fm-3m", "property": "orbital make-up of the electronic states", "method": {"name": "r²SCAN, with Löwdin's projections of the states", "program": "our DFT code", "known_error": "In our tests on 61 crystals, our DFT code and VASP agreed within 0.05 eV on a centre and 1 point on a share nine times in ten, but another choice of orbitals often changes a share by 10 to 60% of itself, and typically moves a centre by 0.1 eV, or by 0.3 for an early metal's d and 0.7 for a metal's p."}, "notes": ["Our DFT code projects the states on free atoms' orbitals, made orthogonal by Löwdin's method, and our own script averages over energy, so counts and shares are approximate.", "A shell's centre is the mean energy of the middle 80% of its filled states, over all its element's atoms, and its marks are the means around their 10% and 90% points. Its count includes its share of the bonds, so a formally empty shell has one too.", "Energies are from the Fermi level, and states are counted down to −12 eV, or −17 for Sc 3d. A shell may have gaps between its marks, so its centre is a mean and needn't be a level. Weight in a distant band can pull a mark far out, and the centre too.", "Densities of states are of both spins, and are converged to about 5%, except beside narrow peaks and in dips. Those at the Fermi level are averaged over about 0.1 eV, so beside a steep edge they take in its tail.", "The rest of the states lies in shells that aren't named, such as most elements' outer s, or in no orbital, as between the atoms. Most metals' empty p shells aren't projected on, so their neighbours' counts and shares take in part of that weight.", "The d shell of Sc is wide enough to take in part of the neighbours' states, so its weight in the filled states and at the Fermi level can be too high.", "The remaining notes are on the crystal's structure and ground state.", "r²SCAN puts the magnetic metals Cr, Fe and Co too low in energy beside many of their compounds, so one that has been made can seem unstable, most of all where that element is among its competing phases.", "r²SCAN can give a metal moments that are too large, or that the real one lacks, and can choose the wrong order."], "caution": "The crystal's structure or ground state is in some doubt; see the notes after the results.", "structure": {"cell": {"a": 6.407}, "sites": [["Sc", "8c", 0.25, 0.25, 0.25], ["Fe", "4a", 0, 0, 0], ["Cu", "4b", 0.5, 0.5, 0.5]], "relaxed_in": "r²SCAN", "starting_structure": "a calculated one from the Alexandria database"}, "values": {"filled_shells": {"Sc 3d": {"electrons_per_atom": 2.0, "centre_eV": -1.73, "lower_mark_eV": -3.8, "upper_mark_eV": -0.4}, "Fe 3d": {"electrons_per_atom": 7.0, "centre_eV": -1.35, "lower_mark_eV": -2.6, "upper_mark_eV": -0.5}, "Cu 3d": {"electrons_per_atom": 9.7, "centre_eV": -3.52, "lower_mark_eV": -3.8, "upper_mark_eV": -2.9}}, "states_at_the_fermi_level_per_eV_per_atom": 0.93, "mean_states_per_eV_per_atom_in_ranges_from_the_fermi_level": {"−1.5 to 0 eV": 1.09, "−0.3 to 0 eV": 0.64, "0 to 0.3 eV": 1.0, "0 to 1.5 eV": 0.83}, "shares_at_the_fermi_level_percent": {"Sc 3d": 45, "Fe 3d": 24, "Cu 3d": 5, "the rest": 27}, "states_at_the_fermi_level_per_eV_per_atom_of_its_element": {"Sc 3d": 0.83, "Fe 3d": 0.88, "Cu 3d": 0.17}}, "ground_state": {"method": "r²SCAN", "program": "our DFT code", "energy_above_hull_meV_per_atom": 153, "magnetic_order": "antiferromagnetic"}, "notes_on_the_results": {"notes": ["Within 1.5 eV of the Fermi level the density of states, per eV and atom and averaged over about 0.1 eV, is highest (1.80) at the lower end of that range. Within 1.5 eV of the Fermi level it is lowest (0.21) at the upper end of that range.", "The remaining notes are on the crystal's structure and ground state.", "In its magnetic order, a distortion strains the crystal by up to 0.4%, which is averaged out in the structure that is given."]}, "run_times": {"this_property": ["Our DFT code, r²SCAN single point with density of states (8 atoms, 384 k-points, 2,250-point k-mesh for the density of states, spin-polarised): 45 s on 16 vCPUs (Intel Xeon)."]}}